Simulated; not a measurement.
{"property": "core-level binding energies and their shifts (XPS)", "surface": "bare W(110)", "species": "CoCp(CO)2 (dicarbonyl(cyclopentadienyl)cobalt), adsorbed whole. 2 of its C are each bonded to 3 W of the surface; its Co is bonded to 1 W of the surface; 2 of its O are each bonded to 2 W of the surface.", "structure_from": "r²SCAN+rVV10 in our DFT code relaxed it, after a search with a learned potential. It's the lowest structure found in which the adsorbate stays whole, but the search also met a lower product of a reaction. In that functional it lies at -4.70 eV from the clean slab and the free adsorbate.", "series": ["Core levels after adsorption of compounds of Co on bare W(110), changing the ligands", "Core levels after adsorption of CoCp(CO)2 on the close-packed faces of bare metals, changing the metal", "Core levels after adsorption of CoCp(CO)2 on the metals, nitrides and oxides that meet in selective deposition, changing the surface"], "slab": "The slab was cut from the bulk crystal, with 4 atomic layers. The lowest 2 are held at the bulk's places. Here its cell has 64 W, Co, 7 C, 5 H and 2 O in all, on 1.13 nm², which makes 0.88 of the added species per nm².", "definition": "A binding energy is the energy that takes one electron out of that atom's core shell, with the other electrons relaxed and the nuclei held, as in the main line of an X-ray photoelectron spectrum (XPS). It counts from the Fermi level. For a shift from a gas, the clean face's work function is added. A shift is this line less the other, so that a positive one is a higher binding energy. Its initial-state part is the change in the depth of the shell's Kohn–Sham level without a hole, and its final-state part is the rest, which is negative where the hole is better screened. Satellites, multiplets and vibrations are left out.", "method": "Plane-wave PAW DFT in VASP 6.6.1, in r²SCAN, RPBE and PBEsol, all on that one structure, with a cutoff of 450 eV, real-space projectors, Gaussian smearing of 0.15 eV, a Γ-centred 3×3 mesh, and the Coulomb kernel cut off across the vacuum. The PAW files are W_sv_GW, Co, C, H and O. Each energy is the difference of two self-consistent total energies, with and without the hole (ΔSCF). The hole is spherical and has no spin, and the rest of the core is frozen. The runs have no spin. The electron goes to the Fermi level. Our own classical correction, for a charge and its mirror image with the calculated dipole, takes out the repulsion of the hole's periodic images. Charges are Bader's, from critic2, and count the hole's own. They're only a rough guide to a shift, since a hole makes its atom's basin swell, and the border between two atoms of one element moves easily. So a species' gain of Bader electrons overstates what the hole draws from the slab, most of all where its atom is bonded to the surface. A bond here is a distance within about 0.4 Å of the sum of two covalent radii.", "scale": "The calculation gives only differences, so each functional is made to match one measured line of each element, which no shift depends on: Co 2p3/2 at 778.06 eV from the Fermi level in CoTe₂ (as given by Shelke et al., 2025); O 1s at 539.9 eV in H2O gas (as given by Ozaki et al., 2016); C 1s at 290.84 eV in CH4 gas (as given by Wang and Chong, 2025); W 4f7/2 at 31.4 eV from the Fermi level in tungsten (as given by the X-Ray Data Booklet).", "known_errors": "Our lab check was on faces of metals, clean and with atoms or small molecules. r²SCAN missed 19 measured shifts of the substrate's own top atoms by 0.07 eV on average, or 20% of their mean size (RPBE by 0.06 eV and PBEsol by 0.06 eV), and by 0.1 at most, and had the right sign in 15 of the 15 of 0.2 eV or more. It missed 34 binding energies by 0.20 eV on average, or 0.05% (RPBE by 0.26 eV and PBEsol by 0.27 eV), and by 0.7 at most. In a change of those from one species or surface to another it missed by 0.29 eV, or 23% of the changes' mean size. That met our own marks. It had no case like this one, with such a species on this sort of substrate, so these values' errors may be larger. A transition metal's own line in a compound is less sure: r²SCAN missed 6 measured shifts of Ti, Cr, Fe and Co between gases by 0.45 eV on average, or 18% (HSE06 by 0.30 eV). The scale of Co is set in a metallic crystal, and carries over to other materials less well. On such scales r²SCAN's binding energies of gases were off from measurements by -0.1 to +0.1 eV for Sn, -1.2 to -0.3 eV for Ti, -1.1 to -0.3 eV for Cr, +0.3 to +0.4 eV for Fe and +0.2 to +0.9 eV for Co (at most 0.3%), and no other element was tested. A distance between such a line and another element's has that error too, and shifts between like compounds should be surer. On the molecules by which we chose the PAW files, r²SCAN's shifts differed on average from those of all-electron PySCF, whose whole core relaxes, by 0.04 eV for Co (5%; 2 molecules; 0.17 eV in the final-state part alone), 0.03 eV for O (2%; 8 molecules; 0.05 eV in the final-state part alone), 0.05 eV for C (1%; 10 molecules; 0.03 eV in the final-state part alone) and 0.07 eV for W (1%; 4 molecules; 0.03 eV in the final-state part alone). In tests on Al, Cu or Ru, a line moved by 0.02 eV on average and 0.07 at most with the holes twice as far apart, at the same coverage (6 holes, in PBEsol); by 0.01 eV on average and 0.02 at most with a finer k-mesh (6 holes, in PBEsol); by 0.04 eV on average and 0.14 at most with a cutoff of 600 eV and exact projectors (6 holes, in r²SCAN). At the top of a tall species the holes' distance moved one by 0.11 eV. No thicker slab of a metal was tested. No shift of a surface species from a free molecule was checked against measurements, and such a one also has the error of the face's vacuum level. The lines are for this coverage, and include the field of the species in the other cells. In three PBEsol tests outside metals, a quarter of the coverage moved a line by 0.14 to 0.37 eV, or 14 to 27% of the species' change to the vacuum level. A line also depends on its structure: bonds 0.02 Å shorter moved one molecule's Hf 4f by 0.22 eV.", "substrate": {"about": "Its own lines are of a hole in a supercell of 64 atoms of the bulk crystal, at the slab's calculated lattice. The scales' crystals have lattices of their own, so even a pure metal's line can differ a little from the one that sets its scale.", "binding_energy_eV": {"W 4f7/2": {"r²SCAN": 31.39, "RPBE": 31.39, "PBEsol": 31.39}}, "clean_face's_work_function_eV": {"r²SCAN": 4.92, "RPBE": 4.68, "PBEsol": 4.92}, "work_function_with_the_species_in_r²SCAN_eV": 4.08}, "lines": [{"line": "Co 2p3/2", "atom": "Co1", "which_is": "Co in CoCp(CO)2, bonded to 7 C, and to W of the surface", "atoms_like_it_with_itself": 1, "bond_lengths_ang": {"C": "1.92 to 2.09", "surface W": [2.6]}, "height_over_the_clean_face's_outermost_heavy_atom_ang": 2.2, "binding_energy_eV": {"r²SCAN": 779.26, "RPBE": 779.27, "PBEsol": 779.3}, "shifts": [{"from": "free CoCp(CO)2's Co bonded to 7 C", "eV": {"r²SCAN": -2.29, "RPBE": -2.38, "PBEsol": -2.22}, "initial-state_part_in_r²SCAN_eV": 1.02, "final-state_part_in_r²SCAN_eV": -3.31}], "in_r²SCAN": {"bader_charge_without_and_with_the_hole_e": [0.45, 0.36], "species'_gain_of_bader_electrons_with_the_hole": 1.0, "correction_for_the_hole's_images_already_included_eV": 0.0}}, {"line": "O 1s", "atom": "O2", "which_is": "O in CoCp(CO)2, bonded to C, and to 2 W of the surface", "atoms_like_it_with_itself": 2, "bond_lengths_ang": {"C": [1.38], "surface W": [2.14, 2.31]}, "height_over_the_clean_face's_outermost_heavy_atom_ang": 1.8, "binding_energy_eV": {"r²SCAN": 531.27, "RPBE": 531.33, "PBEsol": 531.51}, "shifts": [{"from": "free CoCp(CO)2's O bonded to C", "eV": {"r²SCAN": -2.84, "RPBE": -2.85, "PBEsol": -2.66}, "initial-state_part_in_r²SCAN_eV": 0.41, "final-state_part_in_r²SCAN_eV": -3.25}], "in_r²SCAN": {"bader_charge_without_and_with_the_hole_e": [-1.14, -0.76], "species'_gain_of_bader_electrons_with_the_hole": 0.8, "correction_for_the_hole's_images_already_included_eV": 0.0}}, {"line": "C 1s", "atom": "C3", "which_is": "C in CoCp(CO)2, bonded to O and Co, and to 3 W of the surface", "atoms_like_it_with_itself": 2, "bond_lengths_ang": {"O": [1.38], "Co": [1.92], "surface W": [2.1, 2.19, 2.25]}, "height_over_the_clean_face's_outermost_heavy_atom_ang": 1.3, "binding_energy_eV": {"r²SCAN": 284.55, "RPBE": 284.65, "PBEsol": 284.87}, "shifts": [{"from": "free CoCp(CO)2's C bonded to O and Co", "eV": {"r²SCAN": -3.36, "RPBE": -3.21, "PBEsol": -3.08}, "initial-state_part_in_r²SCAN_eV": 0.33, "final-state_part_in_r²SCAN_eV": -3.69}], "in_r²SCAN": {"bader_charge_without_and_with_the_hole_e": [-0.26, -0.77], "species'_gain_of_bader_electrons_with_the_hole": 1.06, "correction_for_the_hole's_images_already_included_eV": 0.0}}, {"line": "C 1s", "atom": "C4", "which_is": "C in CoCp(CO)2, bonded to H, 2 C and Co", "atoms_like_it_with_itself": 5, "bond_lengths_ang": {"H": [1.08], "C": [1.42, 1.43], "Co": [2.09]}, "height_over_the_clean_face's_outermost_heavy_atom_ang": 3.5, "binding_energy_eV": {"r²SCAN": 284.54, "RPBE": 284.53, "PBEsol": 284.6}, "shifts": [{"from": "free CoCp(CO)2's C bonded to H, 2 C and Co", "eV": {"r²SCAN": -1.45, "RPBE": -1.59, "PBEsol": -1.5}, "initial-state_part_in_r²SCAN_eV": 0.98, "final-state_part_in_r²SCAN_eV": -2.43}], "in_r²SCAN": {"bader_charge_without_and_with_the_hole_e": [-0.14, -1.25], "species'_gain_of_bader_electrons_with_the_hole": 0.76, "range_of_the_like_atoms'_initial-state_shifts_from_this_one_eV": [-0.1, 0.1], "correction_for_the_hole's_images_already_included_eV": -0.02}}, {"line": "W 4f7/2", "atom": "W5", "which_is": "surface W bonded to 10 W, and to 2 C and Co of the species", "atoms_like_it_with_itself": 1, "bond_lengths_ang": {"W": "2.65 to 3.21", "species C": [2.1, 2.1], "species Co": [2.6]}, "height_over_the_clean_face's_outermost_heavy_atom_ang": -0.1, "binding_energy_eV": {"r²SCAN": 30.93, "RPBE": 30.95, "PBEsol": 30.95}, "shifts": [{"from": "the substrate's own line", "eV": {"r²SCAN": -0.46, "RPBE": -0.45, "PBEsol": -0.45}, "initial-state_part_in_r²SCAN_eV": -0.42, "final-state_part_in_r²SCAN_eV": -0.04}], "in_r²SCAN": {"bader_charge_without_and_with_the_hole_e": [0.4, -0.18], "correction_for_the_hole's_images_already_included_eV": 0.0}}, {"line": "W 4f7/2", "atom": "W6", "which_is": "surface W bonded to 10 W, and to O and C of the species", "atoms_like_it_with_itself": 2, "bond_lengths_ang": {"W": "2.70 to 3.21", "species O": [2.15], "species C": [2.19]}, "height_over_the_clean_face's_outermost_heavy_atom_ang": 0.0, "binding_energy_eV": {"r²SCAN": 31.47, "RPBE": 31.47, "PBEsol": 31.47}, "shifts": [{"from": "the substrate's own line", "eV": {"r²SCAN": 0.08, "RPBE": 0.07, "PBEsol": 0.08}, "initial-state_part_in_r²SCAN_eV": 0.19, "final-state_part_in_r²SCAN_eV": -0.11}], "in_r²SCAN": {"bader_charge_without_and_with_the_hole_e": [0.38, -0.19], "correction_for_the_hole's_images_already_included_eV": 0.0}}, {"line": "W 4f7/2", "atom": "W7", "which_is": "surface W bonded to 10 W, and to O of the species", "atoms_like_it_with_itself": 2, "bond_lengths_ang": {"W": "2.69 to 3.25", "species O": [2.31]}, "height_over_the_clean_face's_outermost_heavy_atom_ang": 0.1, "binding_energy_eV": {"r²SCAN": 31.38, "RPBE": 31.38, "PBEsol": 31.39}, "shifts": [{"from": "the substrate's own line", "eV": {"r²SCAN": -0.01, "RPBE": -0.01, "PBEsol": 0.0}, "initial-state_part_in_r²SCAN_eV": 0.16, "final-state_part_in_r²SCAN_eV": -0.17}], "in_r²SCAN": {"bader_charge_without_and_with_the_hole_e": [0.2, -0.35], "correction_for_the_hole's_images_already_included_eV": 0.0}}, {"line": "W 4f7/2", "atom": "W8", "which_is": "surface W bonded to 10 W, and to C of the species", "atoms_like_it_with_itself": 2, "bond_lengths_ang": {"W": "2.72 to 3.23", "species C": [2.25]}, "height_over_the_clean_face's_outermost_heavy_atom_ang": 0.1, "binding_energy_eV": {"r²SCAN": 31.37, "RPBE": 31.37, "PBEsol": 31.38}, "shifts": [{"from": "the substrate's own line", "eV": {"r²SCAN": -0.02, "RPBE": -0.03, "PBEsol": -0.02}, "initial-state_part_in_r²SCAN_eV": 0.13, "final-state_part_in_r²SCAN_eV": -0.15}], "in_r²SCAN": {"bader_charge_without_and_with_the_hole_e": [0.26, -0.32], "correction_for_the_hole's_images_already_included_eV": 0.0}}], "agreement_of_the_functionals": {"shifts_whose_sign_they_agree_on": 5, "shifts_whose_sign_they_disagree_on": 0, "other_shifts_within_0.1_eV_of_zero_in_one_or_more": 3, "their_mean_span": "0.10 eV, or 8% of the shifts' mean size"}, "clean_face's_top_atoms'_binding_energies_in_r²SCAN_eV": ["W bonded to 10 W, 0.0 Å deep: 31.16", "W bonded to 14 W, 2.2 Å deep: 31.40"], "structure": {"about": "In Å, with z along the outward normal. The atoms with lines are numbered, and the rest of the species and the slab's nearest atoms follow.", "cell_ang": [[10.951, 0.0, 0.0], [-3.65, 10.325, 0.0], [0.0, 0.0, 22.0]], "atoms": ["Co1 0.00 0.00 0.00", "O2 2.89 0.67 -0.39", "C3 1.58 0.70 -0.82", "C4 -0.78 1.41 1.33", "W5 1.05 -0.73 -2.26", "W6 -0.86 -3.32 -2.13", "W7 1.91 -3.33 -2.04", "W8 0.12 1.90 -2.05", "C -1.60 0.25 1.32", "C -0.79 -0.86 1.71", "C 0.53 -0.39 1.96", "C 0.54 1.01 1.72", "H -2.65 0.21 1.07", "H -1.11 -1.89 1.76", "H 1.38 -0.99 2.25", "H 1.40 1.66 1.78", "H -1.09 2.42 1.08", "C -0.11 -1.72 -0.83", "O 0.34 -2.94 -0.38", "W 2.85 1.92 -2.13", "W -1.74 -0.74 -2.05", "W 3.78 -0.68 -2.04", "W 1.95 0.62 -4.36", "W 0.08 -2.04 -4.36", "W 4.60 -3.24 -2.14", "W -1.74 -4.60 -4.33", "W -3.56 -3.29 -2.16", "W 2.83 -5.88 -2.14", "W 1.01 -4.59 -4.30", "W -2.61 1.85 -2.13", "W 1.03 3.18 -4.31", "W -0.80 0.57 -4.29", "W 0.11 -5.92 -2.16", "W 2.84 -2.00 -4.30", "W -2.64 -2.01 -4.31", "W -2.63 -5.87 -2.18", "W 1.92 4.46 -2.16", "W 3.74 -4.57 -4.30", "W -1.70 3.15 -4.30", "W -5.33 1.88 -2.16"]}, "run_times": ["the ground state of a slab in VASP, in PBEsol and then RPBE and then r²SCAN (79 atoms): 8,515 s on 16 vCPUs (Intel Xeon).", "a core hole of a slab in VASP, in PBEsol and then RPBE and then r²SCAN, 8 runs (79 atoms): 4,571 to 10,676 s each on 16 vCPUs (Intel Xeon)."]}